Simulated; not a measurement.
{"formula": "La2AlSb4", "space_group": "P-4m2", "property": "optical response and colour of a metal", "method": {"name": "r²SCAN+rVV10", "program": "dft", "known_error": "In our tests on 21 metals, its reflectance near 633 nm missed the measured one by 4 percentage points in the median, but by 19 to 28 in copper, TiN and AuAl₂, and in an earlier test by 38 in VN."}, "notes": ["The spectrum is that of independent particles, without local fields or spin–orbit coupling. The free electrons' damping isn't calculated, but taken as 0.1 eV. The transitions between bands are smeared by 0.1 eV, and their lifetimes, which would smooth peaks and dips, are left out.", "A reflectance is a flat surface's at normal incidence, and the colour is that of its mirror reflection in daylight. They and ε are means over polarisations. The film is free-standing and has that mean ε, and the sunlight is AM1.5G. The sphere is far smaller than the wavelength, and a value for a range is a mean over photon energy. The dip is the lowest clear local minimum from 390 to 750 nm, and its place is only rough.", "r²SCAN+rVV10 misplaces the f levels of La, so the transitions from or to them are unreliable.", "The lowest plasmon is taken as the first energy at which ε₁ rises through zero with an ε₂ under 2, or under 5 if that zero is sharp. The strongest peak of energy loss can lie far higher. Over 8 eV ε₁ often grazes zero, so the plasmon can be many eV wide, and another zero could have counted. Its energy hasn't been tested against measurement."], "structure": {"cell": {"a": 4.389, "c": 10.658}, "sites": [["La", "2g", 0, 0.5, 0.2639], ["Al", "1a", 0, 0, 0], ["Sb", "1c", 0.5, 0.5, 0.5], ["Sb", "1d", 0, 0, 0.5], ["Sb", "2g", 0, 0.5, 0.8505]], "relaxed_in": "r²SCAN+rVV10", "starting_structure": "a calculated one from the Alexandria database"}, "values": {"unscreened_plasma_energy_of_free_electrons_eV": 4.05, "least_unscreened_plasma_energy_over_polarisations_eV": 1.26, "polarisation_of_plasmon_and_onset": "across c", "lowest_plasmon_eV": 14.24, "interband_onset_eV": null, "reflectance_percent": {"450 nm": 47, "550 nm": 43, "633 nm": 38, "650 nm": 38}, "permittivity_at_633_nm": {"ε1": 10, "ε2": 10}, "dip_in_reflectance": {"wavelength_nm": 690, "reflectance_percent": 37}, "interband_ε2": {"0.5 eV": 25, "0.75 eV": 23, "1 eV": 13, "1.25 eV": 11, "1.5 eV": 8.7, "2 eV": 11, "3 eV": 18, "5 eV": 9.0}, "colour_CIELAB": {"L*": 71, "a*": -2, "b*": -6, "C*": 6}, "sunlight_absorbed_by_an_opaque_piece_percent": 52, "daylight_through_a_10_nm_film_percent": 30, "width_of_hyperbolic_range_eV": 0.24, "absorption_of_a_small_sphere_in_water_um2_per_um3": {"400 to 700 nm": 11, "700 to 1350 nm": 7.9}, "mean_interband_ε2_from_800_to_2500_nm": 16}, "ground_state": {"method": "r²SCAN+rVV10", "program": "dft", "energy_above_hull_meV_per_atom": 31, "magnetic_order": "none"}, "notes_on_the_results": {"notes": ["The free electrons' plasma energy is 4.05 eV (4.9 across c and 1.3 along c). The plasmon is given for light polarised across c, where the crystal conducts best. That polarisation's ε₁ first rises through zero at 1.52 eV, but with an ε₂ of 9.8 that is too damped to count as a plasmon. The lowest zero that is sharp, or has little loss, is the plasmon at 14.24 eV.", "Up to 8 eV, the mean ε₂ of the transitions between bands has local peaks of 31 at 0.6 eV and 20 at 3.4 eV. For light polarised across c, the ε₂ of the transitions between bands is already over 1 at 0.3 eV, the lowest energy that is looked at, so no onset is given. A clear window, in which it stays under 1 just above the plasmon, is looked for only where the plasmon lies under 5 eV.", "At 633 nm, depending on the polarisation, it reflects 37% across c and 41% along c, a contrast of 4 points.", "Between 0.5 and 5 eV, a small sphere of it in water absorbs with its most prominent peak at 1.48 eV, where its cross-section for each volume is 11 μm² per μm³ and ε is −1.1 + 9.9i for the polarisation that absorbs most. By 5 eV that cross-section has risen further, to 59. The sphere's plasmon needs ε₁ near −3.5 and a small ε₂.", "From 0.3 eV, the lowest energy that is looked at, to 0.54 eV the crystal is hyperbolic: ε₁ is negative for one polarisation and positive for another, and in both larger in size than ε₂. The loss matters least at 0.42 eV, where ε is −93 + 58i across c and 19 + 11i along c. Its upper end is set by the negative ε₁, and just beyond it ε is −48 + 49i across c."]}, "run_times": {"this_property": ["r²SCAN+rVV10 single point with independent-particle optics (7 atoms, 294 k-points, 147-point k-mesh for the optics, 124 bands, k·p interpolation between the k-points): 81 s on 4 vCPUs (AMD EPYC)."]}}